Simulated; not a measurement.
{"formula": "TiTa2Se6", "space_group": "C2/m", "property": "Bader charges", "method": {"name": "r²SCAN+rVV10, with Bader's analysis of the density", "program": "our DFT code", "known_error": "In our tests on over 100 crystals, our DFT code's and VASP's mean charges of an element differed by 0.01 e in the median, and by about 0.3 e at most, in perchlorates, where our DFT code's match a calculation with all the electrons."}, "notes": ["A Bader charge is not an oxidation state: in a salt it's usually smaller, and in an alloy it also counts how the atoms share the space.", "Our own script averages the atoms' charges, and gives any maximum of the density on a bond between two like atoms of a non-metal or metalloid to those atoms.", "Electrons between the atoms, as in an electride, count as an atom's unless the density has a maximum there.", "The values leave out spin–orbit coupling."], "values": {"mean_charges_e": {"Ti": 1.65, "Ta": 1.77, "Se": -0.87}, "mean_basin_volumes_Å3": {"Ti": 9.6, "Ta": 13.4, "Se": 27.9}}, "structure": {"cell": {"a": 16.312, "b": 3.503, "c": 7.545, "beta": 109.13}, "sites": [["Ti", "2a", 0, 0, 0], ["Ta", "4i", 0.3347, 0, 0.6671], ["Se", "4i", 0.1656, 0, 0.0813], ["Se", "4i", 0.1665, 0, 0.5873], ["Se", "4i", 0.5001, 0, 0.7528]], "relaxed_in": "r²SCAN+rVV10", "starting_structure": "a calculated one from the Alexandria database"}, "ground_state": {"method": "r²SCAN+rVV10", "program": "our DFT code", "energy_above_hull_meV_per_atom": 19, "magnetic_order": "none"}, "run_times": {"this_property": ["Our DFT code, r²SCAN+rVV10 single point with Bader charges (9 atoms, 450 k-points): 16 s on 16 vCPUs (AMD EPYC)."]}}